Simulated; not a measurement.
{"formula": "CaFe2Al3", "space_group": "Cmcm", "property": "relaxed structure and formation energy", "method": {"name": "r²SCAN", "program": "dft", "known_error": "On magnetic metals in our tests, it missed measured formation enthalpies by 0.08 eV per atom and volumes by 2% on average. Its competing phases and elements may have used any of our builds. Put on one zero, their energies agreed within 0.13 meV per atom in nine of ten, but about one magnetic run in fifty ended in another state."}, "notes": ["A learned potential took the relaxation's first steps, and DFT finished it. No distortion of lower symmetry was looked for, except any that an order of spins or orbitals brings, so the crystal may be unstable against one.", "The hull is built from a list of measured and predicted phases of these elements, in the same method. Most of those were relaxed by a learned potential and then loosely by DFT, which in a few left the potential's cell as it was.", "In our tests the cohesive energies of 22 transition metals missed by 0.4 eV per atom on average, and a compound carries its elements' errors in proportion.", "The states at the Fermi level are averaged over about 0.1 eV.", "A label such as Al1 counts that element's sites, in the structure's order.", "The formation energy is relative to fcc Ca, ferromagnetic bcc Fe and fcc Al.", "Our list of phases has no other structure of this formula, so none was compared.", "r²SCAN puts the magnetic metals Cr, Fe and Co too low in energy beside many of their compounds, so one that has been made can seem unstable, most of all where that element is among its competing phases. In our tests, the formation energies of CoSb, Co₂P, Zr₂Co, HfCo₂, FeGe, FeSi and Cr₃Si lay about 0.1 to 0.2 eV per atom above measured ones, but those of Pt's alloys with Cr or Fe (CrPt₃, FePt, FePt₃ and Fe₃Pt) lay about as far below.", "r²SCAN can give a metal moments that are too large, or that the real one lacks, and can choose the wrong order."], "caution": "Some of these results are doubtful; see the notes after them.", "values": {"formation_energy_eV_per_atom": -0.218, "energy_above_hull_meV_per_atom": 77, "cohesive_energy_eV_per_atom": 3.92, "band_gap_eV": 0.0, "states_at_fermi_level_per_eV_per_atom": 0.42, "unenhanced_sommerfeld_coefficient_mJ_per_K2_per_mol_of_atoms": 0.99, "density_g_per_cm3": 3.67, "volume_Å3_per_atom": 17.55, "magnetic_order": "antiferromagnetic", "kind_of_order_is_decided_in_this_method": true, "net_moment_μB_per_formula_unit": 0.0, "dimensions_of_bonding": 3, "is_polar": false, "nearest_neighbours_Å": {"Fe–Al": 2.48, "Ca–Al": 3.11}, "neighbours": {"Ca": "11 Al at 3.11 to 3.85 Å, 8 Fe (4 at 3.41 and 4 at 3.76 Å) and 2 Ca at 3.67 Å", "Fe": "6 Al (2 at 2.48, 2 at 2.50 and 2 at 2.55 Å), 2 Fe at 2.53 Å and 2 Ca at 3.41 Å", "Al1": "4 Fe at 2.50 Å, 4 Al (2 at 2.66 and 2 at 2.70 Å) and 3 Ca (1 at 3.24 and 2 at 3.51 Å)", "Al2": "4 Fe (2 at 2.48 and 2 at 2.55 Å), 3 Al (1 at 2.70 and 2 at 2.72 Å) and 4 Ca (1 at 3.11, 2 at 3.29 and 1 at 3.85 Å) [1 more Al at 3.80 Å]"}, "lowest_mixture_of_other_formulas": [{"formula": "CaAl2", "space_group": "Fd-3m", "share_of_atoms": 0.5, "formation_energy_eV_per_atom": -0.363, "structure_is_from": "the Materials Project"}, {"formula": "Fe2Al", "space_group": "P-3m1", "share_of_atoms": 0.5, "formation_energy_eV_per_atom": -0.227, "structure_is_from": "Alexandria"}], "energy_above_that_mixture_meV_per_atom": 77}, "structure": {"cell": {"a": 9.998, "b": 8.32, "c": 5.063}, "sites": [["Ca", "4c", 0, 0.1595, 0.25], ["Fe", "8e", 0.2876, 0, 0], ["Al", "4c", 0, 0.5483, 0.25], ["Al", "8g", 0.2013, 0.7653, 0.25]], "relaxed_in": "r²SCAN", "before_relaxation": {"source": "a calculated one from the Alexandria database", "space_group": "Cmcm", "cell": {"a": 9.837, "b": 8.159, "c": 5.122}, "sites": [["Ca", "4c", 0, 0.152, 0.25], ["Fe", "8e", 0.287, 0, 0], ["Al", "4c", 0, 0.5373, 0.25], ["Al", "8g", 0.2015, 0.7664, 0.25]]}}, "notes_on_the_results": {"notes": ["In its magnetic order, a distortion strains the crystal by up to 0.5% and shifts atoms by up to 0.01 Å, which is averaged out in the structure that is given."]}, "run_times": {"relaxation_and_ground_state": ["The learned potential PET-OMat, first guess at the structure, which DFT may not use (12 atoms): 13 s on 4 vCPUs (Intel Xeon).", "r²SCAN single point, 2 runs (12 atoms): 11 s (200 k-points, light settings) and 13 s (48 k-points, spin-polarised) on 4 vCPUs (AMD EPYC).", "r²SCAN single point, 28 runs (spin-polarised): from 9 s (12 atoms, 200 k-points, light settings) to 33 s (24 atoms, 216 k-points) on 16 vCPUs (AMD EPYC), summing to 6.8 min.", "r²SCAN relaxation, 2 runs (spin-polarised): 20 s (12 atoms, 192 k-points, 7 steps) and 28 s (24 atoms, 100 k-points, 5 steps) on 16 vCPUs (AMD EPYC).", "r²SCAN single point with band energies (24 atoms, 216 k-points, bands at 181 k-points, spin-polarised): 55 s on 16 vCPUs (AMD EPYC).", "Together these used 2.3 vCPU-hours."]}}